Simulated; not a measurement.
{"defect": "a vacancy of N", "passivant": "2 F", "place": "0.2 Å into the Si from interface 1, Si(001) under Si₂N₂O", "stack": "Si₂N₂O on Si(001)", "series": ["the passivants of one N vacancy (at N134, a vacancy of N) in a stack of Si₂N₂O on Si(001), by the passivant"], "model": "The clean cell has 244 atoms and is 11.5 × 11.5 Å in the plane. It repeats 18 Å of Si and 10 Å of amorphous Si₂N₂O, with no vacuum. In the plane the Si has r²SCAN's lattice constant (a = 5.444 Å). The film is one small, fully bonded network of about 2.9 g/cm³, which stands in for the glass. The channel's atoms with one, two and three bonds to O or N number 2, 6 and 1 at interface 1, and 2, 6 and 1 at interface 2. The cell is one of 48 networks that were annealed by switching bonds under a model of springs, with eight H atoms on chosen sorts of site. The learned potential PET-MAD relaxed the lowest, and r²SCAN chose among eight for a low energy, a clean gap, a small field in the channel and a usual density. The first choice broke bonds as it aged, and this is a later one. The cell was aged until 47 anneals and pushes with PET-MAD proposed nothing that r²SCAN put 0.01 eV lower. r²SCAN then relaxed its atoms and its period. A real interface has many local structures, and this is only one.", "method": "Plane-wave PAW DFT in our DFT code, with waves that fade out about a cutoff of 510 eV and end at 561, the one k-point (¼, ¼, ¼) and 0.01 eV of Gaussian smearing. The meta-GGA r²SCAN and the screened hybrid HSE06 each relaxed all the atoms, at a fixed lattice. The learned potential PET-MAD, which knows no charge, relaxed 72 starts of the bare defect and 56 with the passivant, and proposed their forms. Rough neutral single points, and then the relaxed states' orbitals, suggested which charges could be stable with the Fermi level between about -1.5 and 2.7 eV on HSE06's scale below. No charge past ±4 was tried, nor past ±2 in a cell that differs from the clean one only by an O atom or an added H. r²SCAN relaxed the likeliest forms, and any that were built by rule, with the charge +3, +1, 0 or −1 when bare and +3, +2, +1, 0 or −1 with the passivant. In each charge that the bare defect or the passivated one held, it also relaxed any new form among the lowest two that another learned potential found from those forms and 32 or more distortions. For the bare and the passivated defect that search had two rounds, whose starts and forms are counted together, repeats included. The second had more and other distortions, and handed up to twice as many forms to r²SCAN. In the end each charge's Gaussian was moved across the layers from the defect's centre, by its fitted dipole over that charge and by 4 Å at most. The dipole was fitted again there, and that correction is the one used unless it gave a lower energy. The forms were then ranked again. HSE06 relaxed the lowest of them, and further starts. Each charge's lowest state was then solved again with a free spin and a search for lower electronic states. A charge counts only if it stays at the defect, and its periodic images are removed by this study's own solution of Komsa and Pasquarello's model for layered dielectrics. The single points are only of the charges that HSE06 holds. So small a cell can't show a shallow level. A layer's band edges are calculated apart, in the same functional on a k-mesh, and lined up by the potential at its inner atoms. They are the bulk material's, and lack a thin layer's confinement, though a monolayer's are those of the lone sheet. A crystal's have r²SCAN's shift from spin–orbit coupling, which nothing else has, and a glass's lie in the tails of its bands. No energy has vibrations or temperature.", "known_errors": "Against 10 measured activation energies of H₂'s reaction with dangling bonds and of the H's loss, with zero-point terms, HSE06 was 0.35 eV off on average (16% of their size). That missed our marks, but beat predicting no change between like cases. The others' mean misses were: HISS 0.36 eV (17%), r²SCAN 0.39 eV (18%). At the Si and Ge of a channel, its barriers counted from H₂ in the gas were on average 0.33 eV too low (21%), and its energies to free an H atom 0.48 eV too high (18%). Some of the measured barriers count from H₂ dissolved in the oxide, which could move that first error by 0.1 eV (6%) either way. Those are all in Si, SiGe, SiC or SiO₂, and no other material's, passivant's or step's energy was checked. r²SCAN's anharmonic X–H stretches were on average 2.6% from 12 measured ones, some of them on free surfaces. That failed our check, as it did no better between like cases than predicting no change. Against 10 measured levels of dangling bonds at Si and SiC under SiO₂, HSE06 was 0.58 eV off on average (28% of the gap). That failed our check, as it did no better between like cases than predicting no change. On Si its +1/0 levels were on average 0.31 eV too low (28%), and its 0/−1 levels 0.13 eV too high (12%). Against 46 measured levels of main-group defects in bulk crystals, placed in the middle of such stacks' channels, HSE06 gave a value for 43, and was 0.13 eV off on average (7% of the gap). That missed our marks, but beat predicting no change between like cases. Against 24 measured levels of transition metals placed likewise, HSE06 was 0.18 eV off on average (13% of the gap). That passed our check. Against 9 measured levels in insulators, which are less surely assigned, HSE06 gave a value for 7, and was 0.54 eV off on average (8% of the insulator's calculated gap), mostly too low. That missed our marks, but beat predicting no change between like cases. Against 36 measured valence offsets at insulators, HSE06 was 0.73 eV off on average (36% of their size), mostly too low. That missed our marks, but beat predicting no change between like cases. HSE06's isotropic hyperfine couplings were a median of 22% from 9 measured ones. That missed our marks, but beat predicting no change between like cases. A 4×4 k-mesh moved r²SCAN's formation energies of seven defects by up to 0.03 eV (about 1%) in a stack on Si that is 12 Å wide, and a Si vacancy's by 0.18 eV (about 5%) in one of 11 Å. The search for forms had one round unless the method says two, and it can miss a lower one, above all in a glass. After one round, a harder search put some charge over 0.1 eV lower in r²SCAN in 18 of 70 random defects, by 0.55 eV on average (19% of those formation energies) and up to 1.3. After two, a third round did so in 8 of 50 others, by 0.47 eV on average (23% of those formation energies) and up to 1.0. A state with fewer than two unpaired electrons had our DFT code's light search for lower electronic states, and its standard one lowered none of 180 such states. In 139 defects, VASP's r²SCAN levels on the same structures differed by 0.02 eV on average (0.8% of the first layer's HSE06 gap). In 73 cases drawn at random, a wider search from another seed found a passivated form over 0.1 eV lower in r²SCAN for 21, by up to 3.44 eV (74% of its binding energy). In 69 cases, VASP's r²SCAN binding energy on the same structures differed by 0.03 eV on average (0.5%).", "notes": ["The lone interstitial: In HSE06's charge −1 it brings the new bonds N126–Si211, N152–Si209, N155–Si202 and Si202–F245.", "Bare: In HSE06's charge +1 a neighbouring O has moved into the vacant site and left its own, which makes another defect. So a level between such a charge and another joins two different defects.", "With the passivant: At a level outside the gap of Si, one of the two charges would in time give its carrier to those bands. It stays at the defect here, since this thin cell's gap is wider or its own atoms hold it."], "conventions": "Edges, levels and orbitals count from each functional's own valence edge of Si, where that layer comes nearest to the bare defect, though a lone interstitial inside that layer counts from the edge at its own place. A built-in field makes that edge vary with depth, which moves any energy that changes the charge. A binding energy is what it takes to remove the passivant, and a reaction energy is negative where passivation gives energy off. An energy at an edge or at mid-gap has the Fermi level there in Si, and each defect in its lowest held charge. Atoms keep their numbers in the clean stack, added ones follow those, and z runs across the layers. Each near atom is at its periodic image nearest the defect, so a bond may cross the cell's edge. An IAO charge is an atom's charge in our DFT code's intrinsic atomic orbitals.", "band_edges_eV": {"HSE06": {"Si": {"valence": 0.0, "conduction": 1.13}, "amorphous Si₂N₂O": {"valence": -1.5, "conduction": 3.51}}, "HISS": {"Si": {"valence": 0.0, "conduction": 1.41}, "amorphous Si₂N₂O": {"valence": -1.8, "conduction": 4.08}}, "TASK": {"Si": {"valence": 0.0, "conduction": 1.0}, "amorphous Si₂N₂O": {"valence": -1.39, "conduction": 3.9}}, "r²SCAN": {"Si": {"valence": 0.0, "conduction": 0.76}, "amorphous Si₂N₂O": {"valence": -1.14, "conduction": 2.93}}, "G₀W₀ from HSE06, in the bulk crystal, on HSE06's scale, with no like correction to the defect's levels": {"known_error": "G₀W₀'s edges aren't shown to be better than the hybrids'. It has no vertex terms or vibrations, its gap of Si is 1.41 eV, or 26% over the 1.12 measured at room temperature, and a start from r²SCAN made seven crystals' gaps 6 to 15% narrower.", "Si": {"valence": -0.55, "conduction": 0.86}}}, "binding_energy_eV": {"against 2 free F atoms": {"with both in charge +1": {"HSE06": 10.47, "HISS": 10.85, "r²SCAN": 10.79}, "with both in charge 0": {"HSE06": 10.05, "HISS": 10.34, "r²SCAN": 10.38}, "with both in charge −1": {"HSE06": 9.26, "HISS": 9.59, "r²SCAN": 9.73}, "at the valence edge": {"HSE06": 10.65, "HISS": 11.39, "r²SCAN": 10.84}, "at mid-gap": {"HSE06": 10.47, "HISS": 10.85, "r²SCAN": 10.76}, "at the conduction edge": {"HSE06": 9.68, "HISS": 10.02, "r²SCAN": 10.16}}, "against 2 separate atoms of interstitial F, as found at one place 3.3 Å into the amorphous Si₂N₂O": {"at the valence edge, where HSE06 gives that the charge −1": {"HSE06": 6.18, "r²SCAN": 4.89}, "at mid-gap, where HSE06 gives that the charge −1": {"HSE06": 4.88, "r²SCAN": 4.06}}}, "reaction_energy_at_mid-gap_eV": {"exchanging atoms with F₂ molecules": {"HSE06": -8.91, "HISS": -9.56, "r²SCAN": -9.05}}, "effect on the gap of Si": {"bare, it has a deep level in the gap; with the passivant, it has a deep level in the gap": ["HSE06", "HISS", "TASK", "r²SCAN"]}, "lowest_held_charges_as_the_Fermi_level_rises_through_that_gap": {"bare": {"HSE06": ["+1", "0", "−1"], "HISS": ["+1", "0", "−1"], "TASK": ["+1", "0", "−1"], "r²SCAN": ["+1", "0", "−1"]}, "passivated": {"HSE06": ["+3", "+2", "+1", "0"], "HISS": ["+3", "+2", "+1", "0"], "TASK": ["+1", "0", "−1"], "r²SCAN": ["+2", "+1", "0"]}}, "charge_transition_levels_eV": {"bare": {"+1/0": {"HSE06": 0.65, "HISS": 0.81, "TASK": 0.36, "r²SCAN": 0.34}, "0/−1": {"HSE06": 0.76, "HISS": 1.08, "TASK": 0.51, "r²SCAN": 0.53}}, "passivated": {"+2/+1": {"HSE06": 0.16, "HISS": 0.45, "TASK": -0.09, "r²SCAN": 0.04}, "+1/0": {"HSE06": 1.07, "HISS": 1.32, "TASK": 0.93, "r²SCAN": 0.76}}}, "agreement_of_the_functionals": {"spread_of_the_binding_energy_at_mid-gap": "0.38 eV, or 4% of HSE06's binding energy", "all_give_the_reaction_with_the_elements_one_sign": true}, "bare_at_mid-gap_in_HSE06": [{"charge": "+1", "net_spin_moment_mu_B": 0, "atoms": [{"atom": "Si215", "bonds_angstrom": {"N141": 1.727, "N158": 1.741, "O235": 1.756, "Si180": 2.355}, "bond_angles_degrees": [84.7, 104.5, 105.2, 110.8, 119.8, 124.0], "iao_charge": 1.13}, {"atom": "Si112", "bonds_angstrom": {"N128": 1.709, "O235": 1.918, "Si103": 2.367, "Si104": 2.42}, "bond_angles_degrees": [101.4, 108.9, 109.6, 110.0, 111.1, 115.4], "iao_charge": 0.82, "iao_charge_in_the_clean_stack": 0.84}, {"atom": "Si110", "bonds_angstrom": {"N157": 1.789, "O235": 1.968, "Si101": 2.343, "Si102": 2.362}, "bond_angles_degrees": [100.9, 106.8, 109.5, 111.0, 111.8, 116.2], "iao_charge": 0.83, "iao_charge_in_the_clean_stack": 0.83}, {"atom": "Si180", "bonds_angstrom": {"O223": 1.637, "N131": 1.692, "N138": 1.754, "Si215": 2.355}, "bond_angles_degrees": [92.9, 95.8, 104.8, 109.6, 115.1, 138.4], "iao_charge": 1.26, "iao_charge_in_the_clean_stack": 1.65}, {"atom": "O235", "bonds_angstrom": {"Si215": 1.756, "Si112": 1.918, "Si110": 1.968}, "bond_angles_degrees": [116.7, 119.2, 123.8], "iao_charge": -0.8, "iao_charge_in_the_clean_stack": -0.92}], "distances_across_the_defect_angstrom": {"Si215–Si112": 3.13, "Si215–Si110": 3.21, "Si112–Si110": 3.43}, "new_bonds_angstrom": {"Si110–O235": 1.97, "Si112–O235": 1.92, "Si180–Si215": 2.36}, "broken_bonds_angstrom": {"Si180–O235": 3.57}, "largest_move_of_a_host_atom_angstrom": {"within 5 Å": 2.57, "beyond": 0.27}, "included_correction_for_periodic_images_eV": 0.09}], "passivated_in_HSE06": [{"charge": "+3", "net_spin_moment_mu_B": 0, "atoms": [{"atom": "F245", "bonds_angstrom": {"Si215": 1.62}, "iao_charge": -0.52}, {"atom": "F246", "bonds_angstrom": {"Si112": 1.638}, "iao_charge": -0.56}, {"atom": "Si215", "bonds_angstrom": {"O235": 1.599, "F245": 1.62, "N141": 1.682, "N158": 1.684}, "bond_angles_degrees": [106.2, 107.6, 108.2, 109.9, 111.4, 113.3], "iao_charge": 1.71}, {"atom": "Si112", "bonds_angstrom": {"F246": 1.638, "N128": 1.719, "Si103": 2.386, "Si104": 2.388}, "bond_angles_degrees": [93.7, 100.1, 101.3, 114.5, 114.5, 124.9], "iao_charge": 0.98, "iao_charge_in_the_clean_stack": 0.84}, {"atom": "Si110", "bonds_angstrom": {"N157": 1.71, "Si101": 2.321, "Si102": 2.355}, "bond_angles_degrees": [113.2, 119.3, 124.0], "iao_charge": 0.75, "iao_charge_in_the_clean_stack": 0.83}, {"atom": "Si100", "bonds_angstrom": {"Si92": 2.305, "Si115": 2.312, "Si93": 2.374}, "bond_angles_degrees": [113.0, 119.7, 123.1], "iao_charge": 0.24, "iao_charge_in_the_clean_stack": -0.09}, {"atom": "Si109", "bonds_angstrom": {"O237": 1.629, "N166": 1.776, "N157": 1.783, "Si105": 2.503}, "bond_angles_degrees": [99.6, 104.2, 107.3, 110.2, 115.4, 119.9], "iao_charge": 1.25, "iao_charge_in_the_clean_stack": 0.96}, {"atom": "N166", "bonds_angstrom": {"Si191": 1.716, "Si210": 1.728, "Si109": 1.776}, "bond_angles_degrees": [111.2, 123.5, 125.1], "iao_charge": -1.11, "iao_charge_in_the_clean_stack": -1.12}], "distances_across_the_defect_angstrom": {"Si215–Si110": 3.63, "Si215–Si112": 3.91, "Si112–Si110": 4.83}, "new_bonds_angstrom": {"Si109–N166": 1.78, "Si112–F246": 1.64, "N152–Si209": 2.04, "N167–Si185": 1.82, "Si215–F245": 1.62}, "broken_bonds_angstrom": {"Si100–Si109": 4.31}, "largest_move_of_a_host_atom_angstrom": {"within 5 Å": 1.43, "beyond": 1.56}, "localised_orbitals": [{"eV": 0.14, "spin": "both", "filling": 0.0, "share_on_the_near_atoms": 0.53, "largest_shares": {"Si100": 0.4}}, {"eV": 0.45, "spin": "both", "filling": 0.0, "share_on_the_near_atoms": 0.53, "largest_shares": {"Si110": 0.33, "Si92": 0.05, "Si101": 0.05, "F245": 0.05}}], "included_correction_for_periodic_images_eV": 0.57}, {"charge": "+2", "net_spin_moment_mu_B": 1, "atoms": [{"atom": "F245", "bonds_angstrom": {"Si215": 1.614}, "iao_charge": -0.52}, {"atom": "F246", "bonds_angstrom": {"Si112": 1.628}, "iao_charge": -0.55}, {"atom": "Si215", "bonds_angstrom": {"O235": 1.599, "F245": 1.614, "N158": 1.684, "N141": 1.684}, "bond_angles_degrees": [105.8, 108.0, 108.7, 109.8, 111.1, 113.2], "iao_charge": 1.71}, {"atom": "Si112", "bonds_angstrom": {"F246": 1.628, "N128": 1.726, "Si103": 2.384, "Si104": 2.386}, "bond_angles_degrees": [94.1, 98.6, 98.8, 114.9, 115.7, 124.8], "iao_charge_in_the_clean_stack": 0.84}, {"atom": "Si110", "bonds_angstrom": {"N157": 1.71, "Si101": 2.316, "Si102": 2.361}, "bond_angles_degrees": [113.3, 120.7, 123.4], "iao_charge": 0.75, "iao_charge_in_the_clean_stack": 0.83}, {"atom": "Si100", "bonds_angstrom": {"Si92": 2.306, "Si115": 2.33, "Si93": 2.385}, "bond_angles_degrees": [109.0, 114.7, 116.3], "iao_charge": -0.03, "iao_charge_in_the_clean_stack": -0.09}, {"atom": "Si109", "bonds_angstrom": {"O237": 1.634, "N157": 1.782, "N166": 1.788, "Si105": 2.486}, "bond_angles_degrees": [98.7, 104.8, 106.2, 110.7, 116.2, 119.9], "iao_charge": 1.24, "iao_charge_in_the_clean_stack": 0.96}, {"atom": "N166", "bonds_angstrom": {"Si191": 1.711, "Si210": 1.728, "Si109": 1.788}, "bond_angles_degrees": [111.5, 123.2, 125.1], "iao_charge": -1.11, "iao_charge_in_the_clean_stack": -1.12}], "distances_across_the_defect_angstrom": {"Si215–Si110": 3.67, "Si215–Si112": 3.87, "Si112–Si110": 4.81}, "new_bonds_angstrom": {"Si109–N166": 1.79, "Si112–F246": 1.63, "N152–Si209": 2.05, "N167–Si185": 1.82, "Si215–F245": 1.61}, "broken_bonds_angstrom": {"Si100–Si109": 3.95}, "largest_move_of_a_host_atom_angstrom": {"within 5 Å": 1.4, "beyond": 1.59}, "hirshfeld_spins": {"Si100": 0.51}, "hyperfine_couplings_MHz": [{"atom": "Si100", "isotope": "Si-29", "isotropic": -260.8, "principal_values": [-394.2, -194.6, -193.7]}, {"atom": "F246", "isotope": "F-19", "isotropic": 161.5, "principal_values": [144.5, 145.3, 194.8]}, {"atom": "Si89", "isotope": "Si-29", "isotropic": -36.2, "principal_values": [-47.4, -31.2, -30.0]}, {"atom": "Si106", "isotope": "Si-29", "isotropic": -30.7, "principal_values": [-36.5, -28.2, -27.4]}], "localised_orbitals": [{"eV": 0.7, "spin": "down", "filling": 0.0, "share_on_the_near_atoms": 0.51, "largest_shares": {"Si110": 0.31, "Si92": 0.05, "N157": 0.05}}, {"eV": 0.71, "spin": "up", "filling": 0.0, "share_on_the_near_atoms": 0.54, "largest_shares": {"Si110": 0.34}}], "included_correction_for_periodic_images_eV": 0.33}, {"charge": "+1", "net_spin_moment_mu_B": 0, "atoms": [{"atom": "F245", "bonds_angstrom": {"Si215": 1.594}, "iao_charge": -0.53}, {"atom": "F246", "bonds_angstrom": {"Si112": 1.633}, "iao_charge": -0.56}, {"atom": "Si215", "bonds_angstrom": {"F245": 1.594, "O235": 1.604, "N158": 1.686, "N141": 1.695}, "bond_angles_degrees": [104.7, 109.3, 109.8, 110.0, 111.3, 111.7], "iao_charge": 1.73}, {"atom": "Si112", "bonds_angstrom": {"F246": 1.633, "N128": 1.729, "Si103": 2.379, "Si104": 2.385}, "bond_angles_degrees": [93.3, 98.9, 99.3, 113.8, 116.2, 125.4], "iao_charge_in_the_clean_stack": 0.84}, {"atom": "Si110", "bonds_angstrom": {"N157": 1.728, "Si101": 2.364, "Si102": 2.504}, "bond_angles_degrees": [101.2, 112.6, 127.6], "iao_charge": 0.48, "iao_charge_in_the_clean_stack": 0.83}, {"atom": "Si100", "bonds_angstrom": {"Si92": 2.275, "Si115": 2.365, "Si93": 2.522}, "bond_angles_degrees": [104.0, 110.0, 110.0], "iao_charge": -0.03, "iao_charge_in_the_clean_stack": -0.09}, {"atom": "Si109", "bonds_angstrom": {"O237": 1.628, "N157": 1.742, "N166": 1.785, "Si105": 2.531}, "bond_angles_degrees": [99.7, 105.2, 106.3, 108.9, 116.3, 119.8], "iao_charge": 1.25, "iao_charge_in_the_clean_stack": 0.96}, {"atom": "N166", "bonds_angstrom": {"Si191": 1.705, "Si210": 1.724, "Si109": 1.785}, "bond_angles_degrees": [110.4, 122.5, 127.0], "iao_charge": -1.11, "iao_charge_in_the_clean_stack": -1.12}], "distances_across_the_defect_angstrom": {"Si215–Si112": 3.87, "Si215–Si110": 4.31, "Si112–Si110": 5.61}, "new_bonds_angstrom": {"Si109–N166": 1.79, "Si112–F246": 1.63, "N152–Si209": 2.07, "Si215–F245": 1.59}, "broken_bonds_angstrom": {"Si100–Si109": 3.81, "N166–Si185": 3.45}, "largest_move_of_a_host_atom_angstrom": {"within 5 Å": 1.47, "beyond": 1.61}, "included_correction_for_periodic_images_eV": 0.11, "near_atoms_angstrom": {"Si112": [-0.04, 1.23, -0.58], "F245": [0.12, -1.35, 0.61], "N128": [0.15, 1.38, 1.14], "Si215": [-0.28, -1.51, 2.15], "Si199": [1.41, 0.76, 2.17], "Si104": [1.92, 0.64, -1.8], "Si103": [-2.07, 0.71, -1.7], "F246": [-0.12, 2.82, -0.96], "N141": [0.63, -0.44, 3.09], "O235": [-1.85, -1.28, 2.33], "Si189": [0.05, 2.79, 2.16], "N158": [0.13, -3.04, 2.72], "Si102": [1.66, -3.2, -1.92], "Si101": [-2.09, -2.98, -2.03], "O237": [0.31, 4.09, 1.27], "Si97": [1.94, 2.72, -2.98], "Si110": [-0.41, -4.35, -1.1], "Si93": [-1.95, 2.82, -3.02], "N157": [-0.26, -4.88, 0.54], "Si105": [2.04, 4.73, -1.53], "Si109": [5.45, 0.65], "Si100": [-1.8, 5.1, -1.95], "N166": [1.97, -5.4, 1.95], "Si115": [-3.56, 5.11, -0.36], "Si210": [3.58, -4.83, 1.67], "Si92": [-2.15, -4.83, -3.51], "Si191": [1.17, -5.5, 3.45]}}, {"charge": "0", "net_spin_moment_mu_B": 1, "atoms": [{"atom": "F245", "bonds_angstrom": {"Si215": 1.59}, "iao_charge": -0.52}, {"atom": "F246", "bonds_angstrom": {"Si112": 1.626}, "iao_charge": -0.55}, {"atom": "Si215", "bonds_angstrom": {"F245": 1.59, "O235": 1.603, "N158": 1.685, "N141": 1.696}, "bond_angles_degrees": [104.5, 109.2, 109.6, 110.3, 111.5, 111.7], "iao_charge": 1.73}, {"atom": "Si112", "bonds_angstrom": {"F246": 1.626, "N128": 1.737, "Si103": 2.382, "Si104": 2.384}, "bond_angles_degrees": [93.8, 97.9, 98.3, 114.4, 116.2, 125.4], "iao_charge": 0.96, "iao_charge_in_the_clean_stack": 0.84}, {"atom": "Si110", "bonds_angstrom": {"N157": 1.749, "Si101": 2.346, "Si102": 2.442}, "bond_angles_degrees": [104.0, 116.2, 123.2], "iao_charge": 0.36, "iao_charge_in_the_clean_stack": 0.83}, {"atom": "Si100", "bonds_angstrom": {"Si92": 2.296, "Si115": 2.359, "Si93": 2.459}, "bond_angles_degrees": [104.6, 104.7, 109.4], "iao_charge": -0.14, "iao_charge_in_the_clean_stack": -0.09}, {"atom": "Si109", "bonds_angstrom": {"O237": 1.634, "N157": 1.738, "N166": 1.802, "Si105": 2.492}, "bond_angles_degrees": [99.3, 105.1, 106.0, 110.0, 116.2, 119.6], "iao_charge": 1.24, "iao_charge_in_the_clean_stack": 0.96}, {"atom": "N166", "bonds_angstrom": {"Si191": 1.701, "Si210": 1.725, "Si109": 1.802}, "bond_angles_degrees": [110.4, 122.5, 127.0], "iao_charge": -1.11, "iao_charge_in_the_clean_stack": -1.12}], "distances_across_the_defect_angstrom": {"Si215–Si112": 3.85, "Si215–Si110": 4.28, "Si112–Si110": 5.5}, "new_bonds_angstrom": {"Si109–N166": 1.8, "Si112–F246": 1.63, "N152–Si209": 2.08, "Si215–F245": 1.59}, "broken_bonds_angstrom": {"Si100–Si109": 3.71, "N166–Si185": 3.45}, "largest_move_of_a_host_atom_angstrom": {"within 5 Å": 1.43, "beyond": 1.63}, "hirshfeld_spins": {"Si100": 0.2, "Si110": 0.16, "Si102": 0.07, "Si93": 0.05}, "hyperfine_couplings_MHz": [{"atom": "Si100", "isotope": "Si-29", "isotropic": -353.6, "principal_values": [-394.7, -335.9, -330.3]}, {"atom": "Si110", "isotope": "Si-29", "isotropic": -335.1, "principal_values": [-376.1, -317.7, -311.5]}, {"atom": "F246", "isotope": "F-19", "isotropic": 112.3, "principal_values": [105.1, 107.3, 124.6]}, {"atom": "Si102", "isotope": "Si-29", "isotropic": -113.1, "principal_values": [-120.7, -109.8, -108.7]}], "localised_orbitals": [{"eV": 1.11, "spin": "up", "filling": 1.0, "share_on_the_near_atoms": 0.53, "largest_shares": {"Si110": 0.17, "Si100": 0.16, "Si102": 0.06, "Si93": 0.05}}], "included_correction_for_periodic_images_eV": -0.15}, {"charge": "−1", "net_spin_moment_mu_B": 0, "atoms": [{"atom": "F245", "bonds_angstrom": {"Si215": 1.679}, "iao_charge": -0.54}, {"atom": "F246", "bonds_angstrom": {"Si112": 1.642}, "iao_charge": -0.56}, {"atom": "Si215", "bonds_angstrom": {"O235": 1.661, "F245": 1.679, "N158": 1.752, "N141": 1.841, "Si110": 2.635}, "iao_charge": 1.47}, {"atom": "Si112", "bonds_angstrom": {"F246": 1.642, "N128": 1.707, "Si103": 2.371, "Si104": 2.385}, "bond_angles_degrees": [91.6, 93.2, 100.6, 116.9, 119.7, 120.9], "iao_charge": 0.96, "iao_charge_in_the_clean_stack": 0.84}, {"atom": "Si110", "bonds_angstrom": {"N157": 1.798, "Si101": 2.362, "Si102": 2.418, "Si215": 2.635}, "bond_angles_degrees": [99.6, 101.3, 109.3, 109.9, 114.4, 122.3], "iao_charge": 0.24, "iao_charge_in_the_clean_stack": 0.83}], "distances_across_the_defect_angstrom": {"Si215–Si110": 2.63, "Si215–Si112": 3.68, "Si112–Si110": 4.32}, "new_bonds_angstrom": {"Si110–Si215": 2.63, "Si112–F246": 1.64, "Si215–F245": 1.68}, "largest_move_of_a_host_atom_angstrom": {"within 5 Å": 0.94, "beyond": 0.15}, "included_correction_for_periodic_images_eV": 0.07}], "higher_forms_with_the_passivant": {"charge +3": {"r²SCAN": [{"eV_higher": 0.06, "net_spin_moment_mu_B": 0, "new_bonds_angstrom": {"Si100–F246": 1.64, "Si109–N166": 1.78, "N152–Si209": 2.05, "Si215–F245": 1.64}, "broken_bonds_angstrom": {"Si100–Si109": 4.04, "N166–Si185": 3.47}}]}, "charge +2": {"r²SCAN": [{"eV_higher": 0.2, "net_spin_moment_mu_B": 1, "new_bonds_angstrom": {"Si100–F246": 1.64, "Si109–N166": 1.79, "N152–Si209": 2.06, "Si215–F245": 1.61}, "broken_bonds_angstrom": {"Si100–Si109": 4.04, "N166–Si185": 3.46}}]}, "charge +1": {"HSE06": [{"eV_higher": 0.41, "net_spin_moment_mu_B": 2, "new_bonds_angstrom": {"Si109–N166": 1.8, "Si112–F246": 1.63, "N152–Si209": 2.06, "Si215–F245": 1.59}, "broken_bonds_angstrom": {"Si100–Si109": 3.95, "N166–Si185": 3.47}}], "r²SCAN": [{"eV_higher": 0.26, "net_spin_moment_mu_B": 2, "new_bonds_angstrom": {"Si109–N166": 1.81, "Si112–F246": 1.63, "N152–Si209": 2.07, "Si215–F245": 1.6}, "broken_bonds_angstrom": {"Si100–Si109": 3.95, "N166–Si185": 3.47}}, {"eV_higher": 0.59, "net_spin_moment_mu_B": 2, "new_bonds_angstrom": {"Si100–F246": 1.63, "Si109–N166": 1.8, "N152–Si209": 2.08, "N167–Si185": 1.84, "Si215–F245": 1.59}, "broken_bonds_angstrom": {"Si100–Si109": 4.04, "N166–Si185": 3.46}}, {"eV_higher": 0.69, "net_spin_moment_mu_B": 0, "new_bonds_angstrom": {"Si100–F246": 1.63, "Si109–N166": 1.8, "N152–Si209": 2.07, "N167–Si185": 1.84, "Si215–F245": 1.6}, "broken_bonds_angstrom": {"Si100–Si109": 4.03, "N166–Si185": 3.46}}, {"eV_higher": 0.79, "net_spin_moment_mu_B": 0, "new_bonds_angstrom": {"Si112–F246": 1.64, "Si215–F245": 1.63}}, {"eV_higher": 1.06, "net_spin_moment_mu_B": 0, "new_bonds_angstrom": {"Si110–F246": 1.65, "Si215–F245": 1.66}}, {"net_spin_moment_mu_B": 0, "new_bonds_angstrom": {"Si110–F246": 1.64, "Si112–F245": 1.99, "Si215–F245": 1.69}}, {"eV_higher": 1.33, "net_spin_moment_mu_B": 0, "new_bonds_angstrom": {"Si112–F246": 1.62, "N128–Si215": 1.72, "N158–Si191": 2.04, "Si199–O228": 1.82, "Si215–F245": 1.62}, "broken_bonds_angstrom": {"N128–Si199": 3.07, "N158–Si215": 3.5}}, {"eV_higher": 1.39, "net_spin_moment_mu_B": 0, "new_bonds_angstrom": {"Si112–F245": 1.65, "Si215–F246": 1.62}}, {"eV_higher": 1.54, "net_spin_moment_mu_B": 0, "new_bonds_angstrom": {"Si110–F245": 1.65, "Si112–Si189": 2.42, "Si112–F246": 1.65, "N128–Si215": 1.8, "Si215–F245": 2.08}, "broken_bonds_angstrom": {"Si104–Si112": 3.76, "N128–Si189": 3.17}}, {"eV_higher": 1.67, "net_spin_moment_mu_B": 0, "new_bonds_angstrom": {"Si100–F246": 1.63, "Si109–N166": 1.79, "Si110–F245": 2.1, "Si112–Si199": 2.41, "N167–Si185": 1.91, "Si215–F245": 1.67}, "broken_bonds_angstrom": {"Si100–Si109": 4.04, "N128–Si199": 2.86}}]}, "charge 0": {"r²SCAN": [{"eV_higher": 0.26, "net_spin_moment_mu_B": 1, "new_bonds_angstrom": {"Si112–F246": 1.64, "Si215–F245": 1.6}}, {"eV_higher": 0.58, "net_spin_moment_mu_B": 1, "new_bonds_angstrom": {"Si100–F246": 1.63, "Si109–N166": 1.81, "N152–Si209": 2.09, "N167–Si185": 1.84, "Si215–F245": 1.59}, "broken_bonds_angstrom": {"Si100–Si109": 4.01, "N166–Si185": 3.46}}, {"eV_higher": 0.62, "net_spin_moment_mu_B": 1, "new_bonds_angstrom": {"Si110–F246": 1.65, "Si215–F245": 1.63}}, {"eV_higher": 0.77, "net_spin_moment_mu_B": 1, "new_bonds_angstrom": {"Si112–F245": 1.64, "Si215–F246": 1.62}}, {"eV_higher": 0.87, "net_spin_moment_mu_B": 1, "new_bonds_angstrom": {"Si112–F246": 1.62, "N128–Si215": 1.71, "Si215–F245": 1.61}, "broken_bonds_angstrom": {"N128–Si199": 3.08, "N158–Si215": 3.55}}, {"eV_higher": 0.91, "net_spin_moment_mu_B": 1, "new_bonds_angstrom": {"Si110–F246": 1.63, "Si215–F245": 1.59}}, {"eV_higher": 1.05, "net_spin_moment_mu_B": 1, "new_bonds_angstrom": {"Si110–F245": 1.65, "Si112–Si189": 2.41, "Si112–F246": 1.64, "N128–Si215": 1.79, "Si215–F245": 2.08}, "broken_bonds_angstrom": {"Si104–Si112": 3.51, "N128–Si189": 3.15}}]}, "charge −1": {"r²SCAN": [{"eV_higher": 0.05, "net_spin_moment_mu_B": 0, "new_bonds_angstrom": {"Si112–F246": 1.64, "Si215–F245": 1.6}}, {"eV_higher": 0.33, "net_spin_moment_mu_B": 0, "new_bonds_angstrom": {"Si110–F246": 1.66, "Si215–F245": 1.63}}, {"eV_higher": 0.47, "net_spin_moment_mu_B": 0, "new_bonds_angstrom": {"Si112–F245": 1.64, "Si215–F246": 1.61}}, {"eV_higher": 0.82, "net_spin_moment_mu_B": 0, "new_bonds_angstrom": {"Si112–F246": 1.62, "N128–Si215": 1.71, "N158–Si191": 2.0, "Si199–O228": 1.84, "Si215–F245": 1.6}, "broken_bonds_angstrom": {"N128–Si199": 3.06, "N158–Si215": 3.52}}]}}, "run_times": ["r²SCAN relaxation in our DFT code, 39 runs (243 to 245 atoms): 43 to 537 s each on 16 vCPUs (AMD EPYC, Intel Xeon).", "search of the defect's forms with the learned potential PET-MAD, 6 runs (243 to 245 atoms): 247 to 470 s each on 16 vCPUs (AMD EPYC, Intel Xeon).", "r²SCAN single point with a search for lower states in our DFT code, 6 runs (243 to 245 atoms): 87 to 156 s each on 16 vCPUs (AMD EPYC).", "r²SCAN rough single points on the proposed forms in our DFT code, 22 runs (243 to 245 atoms): 24 to 334 s each on 16 vCPUs (AMD EPYC, Intel Xeon, Intel Xeon 6975P-C).", "relaxations with a learned potential, and not DFT, 18 runs (243 to 245 atoms): 4 to 17 s each on one shared H100.", "HSE06 relaxation in our DFT code, 6 runs (243 to 244 atoms): 220 to 1,305 s each on 16 vCPUs (AMD EPYC, AMD EPYC 9755, Intel Xeon).", "HSE06 single point with a search for lower states in our DFT code, 4 runs (243 to 244 atoms): 364 to 881 s each on 32 vCPUs (AMD EPYC, Intel Xeon).", "r²SCAN relaxation in our DFT code, 43 runs (244 to 245 atoms): 11 to 29 s each on one H100.", "r²SCAN single point with a search for lower states in our DFT code, 8 runs (245 atoms): 11 to 21 s each on one H100.", "HSE06 relaxation in our DFT code, 9 runs (245 atoms): 15 to 26 s each on one H100.", "HSE06 single point with a search for lower states in our DFT code, 8 runs (245 atoms): 30 to 35 s each on one H100.", "HISS single point with a search for lower states in our DFT code, 4 runs (243 to 244 atoms): 365 to 1,758 s each on 32 vCPUs (AMD EPYC, Intel Xeon).", "TASK single point with a search for lower states in our DFT code, 4 runs (243 to 244 atoms): 93 to 460 s each on 16 vCPUs (AMD EPYC, Intel Xeon).", "HISS single point with a search for lower states in our DFT code, 5 runs (245 atoms): 45 to 47 s each on one H100.", "TASK single point with a search for lower states in our DFT code, 5 runs (245 atoms): 11 to 15 s each on one H100."]}